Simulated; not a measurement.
{"formula": "CaAgAlF6", "space_group": "P-31c", "property": "orbital make-up of the electronic states", "method": {"name": "r²SCAN, with Löwdin's projections of the states", "program": "our DFT code", "known_error": "In our tests on 61 crystals, our DFT code and VASP agreed within 0.05 eV on a centre and 1 point on a share nine times in ten, but another choice of orbitals often changes a share by 10 to 60% of itself, and typically moves a centre by 0.1 eV, or by 0.3 for an early metal's d and 0.7 for a metal's p."}, "notes": ["Our DFT code projects the states on free atoms' orbitals, made orthogonal by Löwdin's method, and our own script averages over energy, so counts and shares are approximate.", "A shell's centre is the mean energy of the middle 80% of its filled states, over all its element's atoms, and its marks are the means around their 10% and 90% points. Its count includes its share of the bonds, so a formally empty shell has one too.", "What a shell has below the lowest energy that is counted, as in the 2s bands of N, O and F, is left out, so its count can be short.", "Energies are from the valence-band top, and states are counted down to −12 eV. A shell may have gaps between its marks, so its centre is a mean and needn't be a level. Weight in a distant band can pull a mark far out, and the centre too.", "The shares of the highest filled and the lowest empty state are means over any states that are degenerate with them. Those within 0.3 eV can differ, since a flatter band nearby can outweigh that state.", "The empty d shell of Ca is projected on for the shares, and not for the counts.", "The d shell of Ca is wide enough to take in part of the neighbours' states, so its weight in the filled states can be too high.", "The remaining notes are on the crystal's structure and ground state.", "r²SCAN puts Cu's and Ag's filled d levels too high, so such a compound's gap is typically 1 to 2 eV too narrow, and can close."], "caution": "Some of these results are doubtful; see the notes after them.", "structure": {"cell": {"a": 5.544, "c": 9.011}, "sites": [["Ag", "2c", "1/3", "2/3", 0.25], ["Ca", "2b", 0, 0, 0], ["Al", "2d", "2/3", "1/3", 0.25], ["F", "12i", 0.0812, 0.3861, 0.6327]], "relaxed_in": "r²SCAN", "starting_structure": "a calculated one from the Open Quantum Materials Database"}, "values": {"filled_shells": {"Ag 4d": {"electrons_per_atom": 10.0, "centre_eV": -0.62, "lower_mark_eV": -2.4, "upper_mark_eV": 0.0}, "Al 3p": {"electrons_per_atom": 0.5, "centre_eV": -5.43, "lower_mark_eV": -5.7, "upper_mark_eV": -4.2}, "F 2p": {"electrons_per_atom": 5.7, "centre_eV": -4.12, "lower_mark_eV": -5.7, "upper_mark_eV": -2.7}}, "shares_within_0.3_eV_of_the_valence_band_top_percent": {"Ag 4d": 82, "F 2p": 17, "the rest": 1}, "shares_within_0.3_eV_of_the_conduction_band_bottom_percent": {"F 2p": 5, "Al 3p": 1, "the rest": 94}, "shares_of_the_highest_filled_state_percent": {"Ag 4d": 80, "F 2p": 19, "the rest": 1}, "shares_of_the_lowest_empty_state_percent": {"F 2p": 3, "the rest": 97}}, "ground_state": {"method": "r²SCAN", "program": "our DFT code", "energy_above_hull_meV_per_atom": 48, "magnetic_order": "none"}, "notes_on_the_results": {"notes": ["The rest of the states lies in shells that aren't named, such as most elements' outer s, or in no orbital, as between the atoms. At the conduction-band bottom it is so large that the named shells are a poor description. Most metals' empty p shells aren't projected on, so their neighbours' counts and shares take in part of that weight."]}, "run_times": {"this_property": ["Our DFT code, r²SCAN single point with density of states, 2 runs (18 atoms, 75 k-points, 864-point k-mesh for the density of states): 17 to 20 s each on 16 vCPUs (Intel Xeon).", "Of these, the runs added for the analysis of the shells (methods run: r²SCAN) used 5.3 vCPU-minutes.", "Of these, the runs added for the analysis of the band edges (methods run: r²SCAN) used 4.5 vCPU-minutes.", "A calculation may also rest on runs that weren't added for it."]}}